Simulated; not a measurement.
{"formula": "ZnGeN2", "space_group": "I-42d", "property": "effective masses", "method": {"name": "r²SCAN without spin–orbit coupling or phonons, as the bare bands' conductivity masses, averaged over each edge's carriers at 300 K", "program": "The DFT code and BoltzTraP2 26.3.1", "known_error": "In our tests against HSE06 with spin–orbit coupling, r²SCAN's mean masses were 8% off for the electrons of 12 semiconductors and 13% off for the holes of nine, which were mostly too light."}, "notes": ["A carrier's mass is the harmonic mean over directions.", "The distance to the next band is the least at one k-point, among the states within 0.1 eV of the edge.", "The remaining notes are on the crystal's structure and ground state.", "The gap in r²SCAN is typically 20 to 30% too narrow, by our tests."], "values": {"electron_mass_mₑ": 0.2, "electron_masses_by_direction_mₑ": {"in the ab plane": 0.2, "along c": 0.19}, "electron_density_of_states_mass_mₑ": 0.19, "effective_density_of_conduction_states_at_300_K_per_cm3": 2.1e+18, "conduction_bottom_at": "Γ", "distance_to_the_next_conduction_band_eV": 1.55, "hole_mass_mₑ": 0.86, "hole_masses_by_direction_mₑ": {"in the ab plane": 1.1, "along c": 0.61}, "hole_density_of_states_mass_mₑ": 0.94, "effective_density_of_valence_states_at_300_K_per_cm3": 2.3e+19, "valence_top_at": "Γ", "distance_to_the_next_valence_band_eV": 0.09}, "structure": {"cell": {"a": 4.552, "c": 8.742}, "sites": [["Zn", "4a", 0, 0, 0], ["Ge", "4b", 0, 0, 0.5], ["N", "8d", 0.2823, 0.25, 0.125]], "relaxed_in": "r²SCAN", "starting_structure": "a calculated one from the Alexandria database"}, "ground_state": {"method": "r²SCAN", "program": "dft", "energy_above_hull_meV_per_atom": 6, "magnetic_order": "none"}, "notes_on_the_results": {"notes": ["The remaining notes are on the crystal's structure and ground state.", "The crystal lies 6 meV per atom above another structure of this formula, a measured one (COD 1528213) in space group Pna2_1."]}, "run_times": {"this_property": ["r²SCAN single point with band energies, 6 runs (8 atoms, 5×5×5 k-mesh): from 6 s (bands at 110 k-points) to 18 s (bands at 320 k-points) on 4 vCPUs (AMD EPYC), summing to 67 s.", "BoltzTraP2, band interpolation and Boltzmann transport (8 atoms, 4 bands, 604 irreducible k-points): 34 s on 4 vCPUs (AMD EPYC).", "Together these used 6.7 vCPU-minutes."]}}